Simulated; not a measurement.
{"formula": "LiVSi2O6", "space_group": "C2/c", "property": "phonon spectrum", "method": {"name": "harmonic phonons by finite displacements in r²SCAN+U", "program": "Our DFT code for the forces and phonopy 4.13 for the interpolation, with our own scripts for the force constants and sums", "known_error": "In our tests of r²SCAN, 11 of 136 crystals with a measured structure had an imaginary mode, and in 7 crystals whose lowest mode was at 20i to 73i cm⁻¹, VASP's lay within 9 cm⁻¹ of it."}, "notes": ["The force constants are from frozen waves at 6 distinct wavevectors, on a superlattice that is at least 10 Å across.", "The LO–TO splitting is from Born charges and ε∞ found by perturbation theory in our DFT code with PBEsol+U, on the crystal as relaxed in PBEsol+U, with a U of 2.4 eV on V, so the longitudinal modes and the highest frequency are less sure than the rest.", "The optical frequencies at Γ are without the shift of the longitudinal modes.", "The zone's boundary is listed only where a wave doubles the cell.", "The dispersion's lines are in the reciprocal axes of the conventional cell, and run from Γ up to the wave that doubles the primitive cell. A point with * is interpolated, which is least sure for the lowest branches, and can make a real mode imaginary. At ζ = 0 the longitudinal modes have their shift for that direction.", "A negative frequency is an imaginary one.", "Wavevectors q are in the reciprocal axes of the conventional cell.", "The remaining notes are on the crystal's structure and ground state.", "In our tests on oxides, the gap in r²SCAN with a U missed measured ones by 0.5 eV on average, and was about as often too wide as too narrow.", "r²SCAN+U can choose the wrong magnetic order, or give one to a crystal that really has none."], "caution": "Some of these results are doubtful; see the notes after them.", "structure": {"cell": {"a": 9.647, "b": 8.597, "c": 5.32, "beta": 109.63}, "sites": [["Li", "4e", 0, 0.2402, 0.25], ["V", "4e", 0, 0.5933, 0.25], ["Si", "8f", 0.2025, 0.0909, 0.7289], ["O", "8f", 0.1176, 0.4122, 0.1581], ["O", "8f", 0.1288, 0.2597, 0.6675], ["O", "8f", 0.1444, 0.0007, 0.4425]], "relaxed_in": "r²SCAN+U (U = 1 eV on V)", "starting_structure": "a measured one from the Crystallography Open Database"}, "values": {"has_imaginary_modes": true, "most_imaginary_frequency_cm-1": -41, "most_imaginary_at": "q = (1, 0, 0)", "highest_frequency_cm-1": 1170, "optical_frequencies_at_gamma_cm-1": [84, 95, 139, 174, 182, 187, 203, 224, 226, 251, 254, 265, 277, 284, 284, 291, 292, 305, 311, 323, 328, 330, 349, 354, 376, 386, 390, 394, 401, 412, 413, 475, 478, 487, 503, 504, 513, 545, 566, 573, 576, 635, 678, 773, 775, 862, 880, 886, 939, 974, 999, 1006, 1019, 1029, 1044, 1084, 1092], "highest_longitudinal_frequency_at_gamma_cm-1": 1170, "frequencies_at_zone_boundary_cm-1": {"q = (1, 0, 0)": [-41, 68, 109, 138, 148, 163, 166, 196, 206, 224, 224, 243, 247, 257, 267, 268, 276, 291, 308, 318, 320, 320, 327, 340, 341, 350, 352, 377, 395, 401, 405, 408, 422, 449, 454, 461, 472, 497, 503, 511, 539, 540, 546, 604, 672, 678, 762, 786, 860, 875, 901, 966, 989, 996, 1015, 1026, 1029, 1085, 1104, 1143], "q = (1/2, 1/2, 0)": [68, 78, 104, 109, 124, 141, 147, 180, 198, 216, 216, 243, 247, 253, 271, 277, 284, 284, 295, 303, 319, 319, 333, 334, 339, 353, 369, 375, 379, 386, 393, 400, 421, 434, 464, 478, 486, 486, 516, 532, 535, 561, 562, 592, 649, 685, 769, 780, 861, 875, 928, 939, 976, 990, 1020, 1026, 1050, 1074, 1094, 1148], "q = (1/2, 1/2, 1/2)": [74, 90, 131, 148, 164, 176, 207, 219, 229, 231, 239, 239, 259, 264, 268, 271, 284, 290, 294, 295, 309, 314, 314, 322, 337, 347, 353, 372, 375, 389, 398, 403, 430, 435, 462, 464, 488, 488, 514, 528, 552, 562, 575, 583, 687, 692, 714, 717, 880, 887, 906, 912, 971, 981, 1026, 1035, 1087, 1093, 1110, 1114], "q = (1, 0, 1/2)": [109, 109, 138, 138, 195, 195, 214, 214, 227, 227, 245, 245, 257, 257, 271, 271, 289, 289, 292, 292, 313, 313, 316, 316, 349, 349, 367, 367, 387, 387, 401, 401, 442, 442, 461, 461, 486, 486, 511, 511, 563, 563, 573, 573, 670, 670, 725, 725, 884, 884, 906, 906, 975, 975, 1052, 1052, 1094, 1094, 1104, 1104], "q = (0, 0, 1/2)": [119, 119, 144, 144, 163, 163, 172, 172, 205, 205, 240, 240, 251, 251, 268, 268, 290, 290, 295, 295, 305, 305, 328, 328, 340, 340, 352, 352, 369, 369, 419, 419, 437, 437, 453, 453, 495, 495, 522, 522, 559, 559, 589, 589, 694, 694, 712, 712, 890, 890, 909, 909, 981, 981, 1005, 1005, 1085, 1085, 1121, 1121]}, "dispersion_cm-1": {"(ζ, 0, 0)": {"ζ = 0": [0, 0, 0, 84, 95, 139, 174, 182, 187, 203, 225, 226, 251, 254, 271, 277, 284, 285, 291, 305, 311, 317, 323, 328, 330, 354, 367, 376, 388, 390, 394, 401, 413, 447, 475, 479, 487, 503, 504, 513, 545, 566, 576, 582, 649, 678, 773, 775, 862, 880, 939, 962, 974, 1006, 1019, 1022, 1044, 1084, 1089, 1092], "ζ = 1/2*": [33, 72, 82, 117, 130, 141, 164, 176, 200, 208, 228, 229, 249, 251, 271, 273, 278, 292, 302, 309, 318, 322, 323, 324, 327, 362, 368, 376, 384, 395, 404, 404, 420, 447, 458, 476, 485, 500, 502, 516, 543, 554, 558, 587, 658, 685, 765, 783, 862, 875, 919, 969, 975, 1009, 1013, 1024, 1033, 1084, 1101, 1121], "ζ = 1": [-41, 68, 109, 138, 148, 163, 166, 196, 206, 224, 224, 243, 247, 257, 267, 268, 276, 291, 308, 318, 320, 320, 327, 340, 341, 350, 352, 377, 395, 401, 405, 408, 422, 449, 454, 461, 472, 497, 503, 511, 539, 540, 546, 604, 672, 678, 762, 786, 860, 875, 901, 966, 989, 996, 1015, 1026, 1029, 1085, 1104, 1143]}, "(0, ζ, 0)": {"ζ = 0": [0, 0, 0, 84, 95, 139, 174, 182, 203, 205, 224, 226, 251, 254, 265, 277, 283, 286, 292, 305, 310, 311, 323, 328, 331, 349, 354, 376, 386, 390, 400, 401, 412, 424, 478, 487, 503, 503, 513, 521, 566, 573, 576, 585, 635, 678, 773, 775, 862, 883, 886, 939, 974, 999, 1019, 1029, 1044, 1061, 1092, 1170], "ζ = 1/2*": [49, 90, 104, 117, 126, 130, 172, 183, 196, 198, 223, 235, 248, 257, 264, 267, 284, 294, 302, 313, 317, 322, 323, 327, 341, 350, 364, 383, 384, 387, 397, 402, 416, 429, 468, 485, 486, 491, 514, 521, 539, 553, 560, 601, 658, 680, 768, 779, 861, 879, 891, 961, 975, 995, 1018, 1029, 1038, 1077, 1090, 1161], "ζ = 1": [-41, 68, 109, 138, 148, 163, 166, 196, 206, 224, 224, 243, 247, 257, 267, 268, 276, 291, 308, 318, 320, 320, 327, 340, 341, 350, 352, 377, 395, 401, 405, 408, 422, 449, 454, 461, 472, 497, 503, 511, 539, 540, 546, 604, 672, 678, 762, 786, 860, 875, 901, 966, 989, 996, 1015, 1026, 1029, 1085, 1104, 1143]}, "(0, 0, ζ)": {"ζ = 0": [0, 0, 0, 84, 95, 139, 174, 182, 187, 203, 226, 227, 251, 254, 277, 282, 284, 290, 291, 300, 305, 311, 323, 328, 330, 354, 354, 376, 389, 390, 394, 401, 413, 414, 475, 487, 503, 504, 513, 545, 565, 566, 576, 589, 635, 678, 773, 775, 862, 880, 897, 939, 974, 1004, 1006, 1019, 1044, 1084, 1092, 1127], "ζ = 1/4*": [70, 77, 109, 150, 150, 155, 174, 188, 189, 207, 236, 239, 244, 247, 262, 272, 275, 285, 287, 294, 296, 316, 319, 323, 330, 342, 360, 372, 378, 392, 410, 412, 419, 433, 450, 487, 490, 509, 525, 542, 542, 564, 574, 597, 645, 683, 745, 758, 874, 890, 896, 930, 977, 991, 1004, 1017, 1059, 1092, 1098, 1129], "ζ = 1/2": [119, 119, 144, 144, 163, 163, 172, 172, 205, 205, 240, 240, 251, 251, 268, 268, 290, 290, 295, 295, 305, 305, 328, 328, 340, 340, 352, 352, 369, 369, 419, 419, 437, 437, 453, 453, 495, 495, 522, 522, 559, 559, 589, 589, 694, 694, 712, 712, 890, 890, 909, 909, 981, 981, 1005, 1005, 1085, 1085, 1121, 1121]}}, "density_of_states": {"bin_width_cm-1": 100, "percent_of_modes": [3, 10, 19, 19, 12, 10, 3, 3, 4, 6, 8, 2], "percent_imaginary": "<0.1"}, "mean_frequency_cm-1": null, "zero_point_energy_meV_per_atom": null, "vibrational_entropy_J_per_K_mol_atoms": null, "isochoric_heat_capacity_J_per_K_mol_atoms": null}, "ground_state": {"method": "r²SCAN+U", "program": "our DFT code", "energy_above_hull_meV_per_atom": 0, "magnetic_order": "antiferromagnetic"}, "notes_on_the_results": {"notes": ["There are imaginary modes at 1 of the 6 wavevectors that were calculated. The lowest calculated mode is 41i cm⁻¹ at the zone-boundary point q = (1, 0, 0). It has 83% of its kinetic energy on O and 10% on V. O moves furthest. So the crystal would distort at 0 K, unless zero-point motion prevents it. Heat can make such a structure stable, which harmonic phonons can't show.", "The sums over the modes don't count as values, since they need every mode to be real. With every imaginary mode taken as a real one of the same size, the sums over the zone give a mean frequency of 490 cm⁻¹, a zero-point energy of 91.1 meV per atom, and at 298 K an entropy of 14.2 and a heat capacity of 16.3 J/(K·mol of atoms). The lowest gap in the spectrum runs from 608 to 635 cm⁻¹.", "The forces are those of its calculated antiferromagnetic order at 0 K."]}, "run_times": {"this_property": ["Our DFT code, r²SCAN+U single point, 139 runs (spin-polarised): from 24 s (20 atoms, 128 k-points) to 83 s (40 atoms, 64 k-points) on 16 vCPUs, summing to 2.2 h.", "Our DFT code, PBEsol+U single point, 4 runs (20 atoms, spin-polarised): from 9 s (30 k-points, light settings) to 22 s (48 k-points) on 4 vCPUs (AMD EPYC), summing to 67 s.", "Our DFT code, PBEsol+U single point (20 atoms, 175 k-points, spin-polarised): 18 s on 16 vCPUs (AMD EPYC).", "Our DFT code, PBEsol+U search for the lowest filling of the orbitals, 2 runs (20 atoms, 12 k-points, spin-polarised, light settings): 11 to 39 s each on 4 vCPUs (AMD EPYC).", "Our DFT code, PBEsol+U relaxation (20 atoms, 48 k-points, spin-polarised, 7 steps): 18 s on 16 vCPUs (AMD EPYC).", "Our DFT code, PBEsol+U single point with band energies, 2 runs (20 atoms, 175 k-points, spin-polarised): 20 s (bands at 38 k-points) and 30 s (bands at 107 k-points) on 16 vCPUs (AMD EPYC).", "Our DFT code, PBEsol+U DFPT permittivity and Born charges with their ground state (20 atoms, 75 k-points, further k-points of its own for the field's response, spin-polarised): 63 s on 16 vCPUs (AMD EPYC).", "phonopy, phonon spectrum and thermal properties from given force constants (20 atoms): 6 s on 4 vCPUs (AMD EPYC).", "phonopy, phonon density of states from given force constants (20 atoms): 3 s on 4 vCPUs (AMD EPYC).", "phonopy, phonon dispersion from given force constants (20 atoms): 2 s on 4 vCPUs (AMD EPYC).", "Together these used 36 vCPU-hours."]}}